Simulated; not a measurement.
{"formula": "PdZn", "space_group": "C2/m", "property": "relaxed structure and formation energy", "method": {"name": "r²SCAN", "program": "dft", "known_error": "On alloys and other crystals with few anions or none in our tests, it missed measured formation enthalpies by 0.05 eV per atom and volumes by 1.5% on average. Its competing phases and elements may have used any of our builds. Put on one zero, their energies agreed within 0.13 meV per atom in nine of ten, but about one magnetic run in fifty ended in another state."}, "notes": ["A learned potential took the relaxation's first steps, and DFT finished it. No distortion of lower symmetry was looked for, except any that an order of spins or orbitals brings, so the crystal may be unstable against one.", "The hull is built from a list of measured and predicted phases of these elements, in the same method. Most of those were relaxed by a learned potential and then loosely by DFT, which in a few left the potential's cell as it was.", "In our tests the cohesive energies of 22 transition metals missed by 0.4 eV per atom on average, and a compound carries its elements' errors in proportion.", "The states at the Fermi level are averaged over about 0.1 eV.", "The formation energy is relative to fcc Pd (ferromagnetic in r²SCAN, unlike the real metal; the moments lower that metal by about 10 meV per Pd atom) and hcp Zn."], "values": {"formation_energy_eV_per_atom": -0.525, "energy_above_hull_meV_per_atom": 71, "cohesive_energy_eV_per_atom": 3.31, "band_gap_eV": 0.0, "states_at_fermi_level_per_eV_per_atom": 0.26, "unenhanced_sommerfeld_coefficient_mJ_per_K2_per_mol_of_atoms": 0.6, "density_g_per_cm3": 10.1, "volume_Å3_per_atom": 14.12, "magnetic_order": "none", "dimensions_of_bonding": 3, "is_polar": false, "nearest_neighbours_Å": {"Pd–Zn": 2.61}, "neighbours": {"Pd": "7 Zn (1 at 2.61, 4 at 2.62 and 2 at 2.63 Å) and 5 Pd (2 at 2.86 and 3 at 2.95 Å)", "Zn": "7 Pd (1 at 2.61, 4 at 2.62 and 2 at 2.63 Å) and 5 Zn (2 at 2.81, 2 at 2.86 and 1 at 3.08 Å)"}, "lowest_mixture_of_other_formulas": [{"formula": "Pd3Zn4", "space_group": "Immm", "share_of_atoms": 0.5, "formation_energy_eV_per_atom": -0.518, "structure_is_from": "Alexandria"}, {"formula": "Pd4Zn3", "space_group": "R-3", "share_of_atoms": 0.5, "formation_energy_eV_per_atom": -0.535, "structure_is_from": "Alexandria"}], "energy_above_that_mixture_meV_per_atom": 1}, "measured": ["Measured on ZnPd (P4/mmm): volume 14.06 Å³/atom (diffraction)."], "structure": {"cell": {"a": 9.387, "b": 2.857, "c": 4.398, "beta": 106.75}, "sites": [["Pd", "4i", 0.1169, 0, 0.3079], ["Zn", "4i", 0.3734, 0, 0.1868]], "relaxed_in": "r²SCAN", "before_relaxation": {"source": "a calculated one from the Alexandria database", "space_group": "C2/m", "cell": {"a": 9.516, "b": 2.88, "c": 4.466, "beta": 106.86}, "sites": [["Pd", "4i", 0.1173, 0, 0.3063], ["Zn", "4i", 0.3736, 0, 0.1889]]}}, "notes_on_the_results": {"notes": ["The crystal lies 71 meV per atom above another structure of this formula, a measured one (COD 1538775) in space group P4/mmm. That structure has a formation energy of −0.596 eV per atom and 13.9 Å³ per atom, and is listed with 2 atoms in its primitive cell. On its own mesh of k-points, that structure's gap is zero in r²SCAN.", "No lower state came from starting with parallel spins."]}, "run_times": {"relaxation_and_ground_state": ["The learned potential PET-MAD, first guess at the structure, which DFT may not use (4 atoms): 10 s on 4 vCPUs (AMD EPYC).", "r²SCAN single point, 4 runs (4 atoms): from 7 s (600 k-points, light settings) to 12 s (600 k-points, spin-polarised, light settings) on 4 vCPUs (Intel Xeon), summing to 41 s.", "r²SCAN relaxation, 2 runs (4 atoms): 6 s (800 k-points, 5 steps) and 35 s (3,888 k-points, 6 steps) on 16 vCPUs (Intel Xeon).", "r²SCAN single point with band energies (4 atoms, 864 k-points, bands at 1,038 k-points): 9 s on 16 vCPUs (Intel Xeon).", "Together these used 17 vCPU-minutes."]}}